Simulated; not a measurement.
{"formula": "Y2CoPtO6", "space_group": "P2_1/c", "property": "electronic permittivity and Born charges", "method": {"name": "HSE06 perturbation theory, with the ions held, on the structure from r²SCAN+U (U = 2.3 eV on Co), in its magnetic order", "program": "dft", "known_error": "In our tests of HSE06 on 15 magnetic insulators, beside four in which it gave no value or didn't finish, the electronic permittivity was typically 6% from the measured one, and no crystal's mean error was much over 10%, except in two compounds of Eu, whose values were 20 and 51% too high."}, "notes": ["The indices and the reflectance, at normal incidence, hold well below the gap and above the vibrations, and the polarisability is by Clausius and Mossotti's relation. A single permittivity is a mean over directions, and the single index and the reflectance follow from the mean electronic permittivity. The principal indices are listed lowest first, and the birefringence is their spread.", "Tensors have x along a and y in the plane of a and b, and a Born tensor is that of the atom at its site's listed position, with a row for each direction of the field. An element's sites are numbered in the structure's order.", "The structure's stability wasn't tested in HSE06.", "The values leave out spin–orbit coupling.", "The remaining notes are on the crystal's structure and ground state.", "In our tests on oxides, the gap in r²SCAN with a U missed measured ones by 0.5 eV on average, and was about as often too wide as too narrow.", "r²SCAN+U can choose the wrong magnetic order, or give one to a crystal that really has none."], "values": {"electronic_permittivity": 5.17, "refractive_index": 2.27, "principal_refractive_indices": [2.249, 2.263, 2.31], "birefringence": 0.061, "reflectance_below_the_gap": 0.151, "electronic_polarisability_Å3_per_formula_unit": 16.1, "electronic_permittivity_tensor": [[5.1, 0, 0.03], [0, 5.34, 0], [0.03, 0, 5.08]], "born_charges_e": [{"site": "Y", "mean": 3.92, "tensor": [[4.0, 0.2, 0.25], [0.26, 4.06, 0.12], [-0.11, 0.45, 3.71]]}, {"site": "Co", "mean": 2.36, "tensor": [[2.13, 0.23, -0.23], [-0.28, 2.59, 0.19], [0.43, 0.33, 2.35]]}, {"site": "Pt", "mean": 2.65, "tensor": [[2.56, 0.23, 0.09], [-0.03, 2.75, -0.11], [-0.28, -0.1, 2.63]]}, {"site": "O1", "mean": -2.12, "tensor": [[-2.43, 0.48, -0.13], [0.5, -2.17, 0.11], [-0.14, -0.02, -1.76]]}, {"site": "O2", "mean": -2.18, "tensor": [[-1.94, -0.6, -0.36], [-0.4, -2.89, -0.49], [-0.23, -0.33, -1.72]]}, {"site": "O3", "mean": -2.13, "tensor": [[-1.98, 0.34, 0.31], [0.4, -1.67, 0.21], [0.4, 0.14, -2.73]]}]}, "structure": {"cell": {"a": 5.288, "b": 5.739, "c": 9.284, "beta": 124.87}, "sites": [["Y", "4e", 0.2258, 0.0764, 0.7503], ["Co", "2a", 0, 0, 0], ["Pt", "2d", 0.5, 0, 0.5], ["O", "4e", 0.1267, 0.1884, 0.4406], ["O", "4e", 0.259, 0.6968, 0.4383], ["O", "4e", 0.3762, 0.0493, 0.2518]], "relaxed_in": "r²SCAN+U (U = 2.3 eV on Co)", "starting_structure": "a guess, made by putting other elements into a known structure and scaling its cell"}, "ground_state": {"method": "r²SCAN+U", "program": "dft", "energy_above_hull_meV_per_atom": 28, "magnetic_order": "ferromagnetic"}, "run_times": {"this_property": ["HSE06 single point (20 atoms, 24 k-points, spin-polarised): 9.0 min on 16 vCPUs (Intel Xeon).", "HSE06 DFPT permittivity and Born charges with their ground state (20 atoms, 24 k-points, further k-points of its own for the field's response, spin-polarised): 4.7 min on 32 vCPUs (Intel Xeon).", "Together these used 4.9 vCPU-hours."]}}